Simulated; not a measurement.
{"formula": "LaYNiCu", "space_group": "F-43m", "property": "Bader charges", "method": {"name": "r²SCAN, with Bader's analysis of the density", "program": "our DFT code", "known_error": "In our tests on over 100 crystals, our DFT code's and VASP's mean charges of an element differed by 0.01 e in the median, and by about 0.3 e at most, in perchlorates, where our DFT code's match a calculation with all the electrons."}, "notes": ["A Bader charge is not an oxidation state: in a salt it's usually smaller, and in an alloy it also counts how the atoms share the space.", "Our own script averages the atoms' charges, and gives any maximum of the density on a bond between two like atoms of a non-metal or metalloid to those atoms.", "Electrons between the atoms, as in an electride, count as an atom's unless the density has a maximum there."], "values": {"mean_charges_e": {"La": 1.16, "Y": 1.5, "Ni": -1.45, "Cu": -1.21}, "mean_basin_volumes_Å3": {"La": 22.5, "Y": 17.0, "Ni": 24.1, "Cu": 22.8}}, "structure": {"cell": {"a": 7.015}, "sites": [["La", "4a", 0, 0, 0], ["Y", "4b", 0.5, 0.5, 0.5], ["Ni", "4c", 0.25, 0.25, 0.25], ["Cu", "4d", 0.75, 0.75, 0.75]], "relaxed_in": "r²SCAN", "starting_structure": "a calculated one from the Alexandria database"}, "ground_state": {"method": "r²SCAN", "program": "our DFT code", "energy_above_hull_meV_per_atom": 92, "magnetic_order": "none"}, "run_times": {"this_property": ["Our DFT code, r²SCAN single point with Bader charges (4 atoms, 14×14×14 k-mesh): 10 s on 4 vCPUs (AMD EPYC)."]}}